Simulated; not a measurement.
{"step": "CH3O* → CH3* + O*", "face": "Ru(10-11)", "about": "Part of a network of reactions for the thermal atomic layer deposition of Ru on itself. The slab was cut from the crystal at rev-vdW-DF2's lattice (a = 2.711, c = 4.276 Å), and is 6.5 Å thick, with its lowest 50% of atoms held. In rev-vdW-DF2 its surface energy is 10% above that of the lowest face that was tried, (0001). In rev-vdW-DF2's tests of this slab with Cl, CO and an adatom, a finer k-mesh than the energies' moved an energy of adsorption by up to 0.02 eV (1.0%), a wider cell (where the site was the same) by 0.008 eV (0.4%), and more held layers by 0.09 eV (4.8%), where the percentages are of those energies' mean size.", "method": "Plane-wave PAW DFT in our DFT code. rev-vdW-DF2 made the structures and vibrations, from starts that learned potentials proposed, and r²SCAN+rVV10, optB88-vdW and RPBE are single points on those structures. optB88-vdW is close kin to rev-vdW-DF2, so their agreement shows little, and RPBE has no dispersion, so it binds large fragments too weakly. A star marks what is adsorbed. Each fragment is alone in its cell on a clean face, where a film that grows is crowded and rough. Energies are electronic, with no zero-point energy unless they say so. The slab is Ru56, with its lowest 28 atoms held, in a cell of 0.93 nm² by 22.5 Å, with a dipole correction. Its k-mesh is 2×2 shifted for structures and 3×3 for energies, which are extrapolated from a Gaussian smearing of 0.2 eV. Each energy had a search for lower electronic states. rev-vdW-DF2's also tested for a magnet, and the other methods have spin only where it found one. Wavenumbers are with the slab held still, so by the reduced mass the stretch of a bond to one of its atoms is too low, by up to about half where that atom is much the lighter. Reactants and products are each at their lowest found, and apart, from runs that aren't among those timed here. Atoms count as bonded within 1.22 times the sum of their covalent radii plus 0.1 Å, and hollows of different stacking aren't told apart.", "search": "The learned potential PET-MAD began 18 scans and 40 guesses with the bonds half made, and refined the lowest, which it also tried at 24 other places. Another learned potential climbed from 32 copies of the lowest tops. DFT tried 4 of the lowest paths, and a lower one may exist. Moves between sites and conformers are taken to be faster than the step. One calculator jumped between all these structures, which is the likely cause of any warning on its trajectory's energy.", "known_errors": ["Against 15 barriers of small molecules on Ru, Rh, Ir and NiAl, derived from measurements (three are those of functionals that match molecular beams, one of them RPBE), the mean absolute error was 0.41 eV (46% of the mean size) in rev-vdW-DF2, 0.50 (55%) in r²SCAN+rVV10, 0.35 (39%) in optB88-vdW and 0.16 (18%) in RPBE. On average rev-vdW-DF2 put the 7 from the gas 0.56 eV (77%) too low, the 5 splittings on the surface 0.29 eV (31%) too low and the 3 recombinations 0.28 eV (22%) too high. In rev-vdW-DF2, 29 differences between them of over 0.2 eV (0.87 on average) were 58% off, and 86% had the right sign. So rev-vdW-DF2 missed our pass mark (0.2 eV and 25%, with differences under 50% off and 85% right in sign). RPBE met it. Trends between faces are barely tested. No measured case had a halogen, a precursor or a large ligand, or was on Mo or a silicide.", "A random 162 steps were searched again on PET-MAD alone, about three times as hard and from another seed. In rev-vdW-DF2 its top was over 0.1 eV lower (about 14% of a typical barrier) in 24, and that much higher in 11. Only 10 of the lower ones were converged saddles that lead to the products, and those were at most 0.5 eV lower.", "As a test of the program alone, VASP made r²SCAN+rVV10 single points on the same structures for 1099 steps of smaller fragments without spin. Its barriers differed from our DFT code's by a mean 0.004 eV (0.6% of their mean size), and by at most 0.03."], "outcome": "The top is a saddle that was converged on DFT's forces, with a negative curvature along its mode. DFT relaxations from its two sides gave the structures before and after it. Those could stop at 0.05 eV/Å, so either may be a shelf and no true minimum.", "top_above_the_reactants_eV": {"rev-vdW-DF2": 1.29, "r²SCAN+rVV10": 1.39, "optB88-vdW": 1.3, "RPBE": 1.33, "range": "0.10 eV, 8% of their mean size (0.10 eV without RPBE)"}, "reaction_energy_eV": {"rev-vdW-DF2": -0.98, "r²SCAN+rVV10": -1.1, "optB88-vdW": -0.86, "RPBE": -0.81, "range": "0.29 eV, 31% of their mean size (0.24 eV without RPBE)", "signs": "agree"}, "rates": {"about": "By transition-state theory, at kT/h over the highest in free energy of the top and the two sides, with no tunnelling, diffusion or count of equivalent paths. Where two fragments meet, a constant is per site, and is to be multiplied by both coverages. The adsorbate's atoms vibrate harmonically on a rigid slab, with imaginary modes and those under 50 cm⁻¹ raised to that, which understates the entropy of what is loosely bound.", "°C": [200, 300, 400], "forward": {"rev-vdW-DF2_zero_point_change_to_the_top_eV": -0.12, "rev-vdW-DF2_prefactor_over_the_top_at_300_°C_per_s": "6.4e+12", "log10_rate_constant_per_s": {"rev-vdW-DF2": [0.2, 2.5, 4.1], "r²SCAN+rVV10": [-0.8, 1.6, 3.4], "optB88-vdW": [0.1, 2.4, 4.0], "RPBE": [-0.2, 2.2, 3.8], "range": [1.0, 0.9, 0.7], "range_without_RPBE": [1.0, 0.9, 0.7]}}, "backward": {"rev-vdW-DF2_zero_point_change_to_the_top_eV": 0.04, "rev-vdW-DF2_prefactor_over_the_top_at_300_°C_per_s": "3.1e+13", "log10_rate_constant_per_s": {"rev-vdW-DF2": [-11.2, -6.9, -3.8], "r²SCAN+rVV10": [-13.5, -8.8, -5.4], "optB88-vdW": [-10.0, -5.8, -2.9], "RPBE": [-9.8, -5.7, -2.8], "range": [3.7, 3.1, 2.6], "range_without_RPBE": [3.5, 3.0, 2.5]}}}, "in_rev-vdW-DF2": {"apart": {"CH3O*": "O to 3 Ru", "CH3*": "C to 3 Ru", "O*": "O to 3 Ru"}, "along_the_path": {"before": {"eV_against_the_top_on_the_structures_mesh": -1.28, "parting_C1–O5_Å": 1.44, "bonded": "O to 3 Ru"}, "top": {"eV_against_the_top_on_the_structures_mesh": 0.0, "parting_C1–O5_Å": 1.88, "bonded": "C to 1 Ru; O to 3 Ru"}, "after": {"eV_against_the_top_on_the_structures_mesh": -1.9, "parting_C1–O5_Å": 2.96, "bonded": "C to 2 Ru; H to 1 Ru; O to 3 Ru"}}, "at_the_top": {"bonds_to_the_slab_Å": {"C1–Ru(s)": [2.44], "O5–Ru(s)": [2.05, 2.07, 2.1]}, "own_bonds_Å": {"C1–H2": 1.11, "C1–H3": 1.09, "C1–H4": 1.09}, "bader_charge_e": -0.59, "bader_charges_e": {"C1": 0.02, "H2": 0.06, "H3": 0.07, "H4": 0.07, "O5": -0.81}, "work_function_eV": {"clean": 5.2, "with_it": 4.67}, "d_band_centre_of_the_bonded_atoms_when_clean_eV": -1.38, "largest_move_of_a_slab_atom_Å": 0.1, "wavenumbers_cm-1": "603i 92 181 191 212 316 400 704 818 1108 1339 1371 2856 3074 3164", "structure_Å": "C1 0.00 0.00 2.52; H2 0.63 -0.86 2.24; H3 0.55 0.76 3.07; H4 -0.97 -0.29 2.93; O5 -0.70 1.28 1.33; Ru(s) 0.19 -0.16 0.09; Ru(s) -2.03 1.21 -0.25; Ru(s) 0.19 2.60 0.04"}}, "run_times": ["a search for a fragment's poses with the learned potential PET-MAD (61 atoms): 101 s on 16 vCPUs (AMD EPYC).", "a search for a step's saddles with the learned potential PET-MAD (61 atoms): 1,270 s on 16 vCPUs (Intel Xeon).", "rev-vdW-DF2 search for a saddle and its ends in our DFT code, with the learned potential PET-MAD choosing the steps, 2 runs (61 atoms): 549 to 791 s each on 16 vCPUs (AMD EPYC, Intel Xeon).", "rev-vdW-DF2 relaxation of a slab in our DFT code (56 atoms): 27 s on 16 vCPUs (AMD EPYC).", "rev-vdW-DF2 single point on a slab in our DFT code, with a search for lower electronic states, 3 runs (56 to 61 atoms): 19 to 249 s each on 16 vCPUs (AMD EPYC).", "r²SCAN+rVV10 single point on a slab in our DFT code, with a search for lower electronic states, 2 runs (56 to 61 atoms): 134 to 356 s each on 16 vCPUs (AMD EPYC, Intel Xeon).", "optB88-vdW single point on a slab in our DFT code, with a search for lower electronic states, 2 runs (56 to 61 atoms): 42 to 45 s each on 16 vCPUs (AMD EPYC).", "RPBE single point on a slab in our DFT code, with a search for lower electronic states, 2 runs (56 to 61 atoms): 65 to 112 s each on 16 vCPUs (Intel Xeon).", "searches for saddles and their ends with a learned potential, and not DFT (61 atoms): 20 s on one shared H100.", "rev-vdW-DF2 force constants of an adsorbate by finite differences in our DFT code (61 atoms): 289 s on 16 vCPUs (AMD EPYC)."]}